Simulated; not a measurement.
{"subject": "A step of wet etching: the Si–C bond of Si(OH)₃–CH(SiH₃)₂, attacked in water by water, with 3 further water molecules", "context": "The cluster is a free molecule that stands for one site of SiC or SiCO, with no lattice to hold it. The etchant is met in rinses and every aqueous bath. Clusters and etchants are crossed systematically, so this needn't be a workable etch, and one step's rate isn't a film's etch rate.", "cluster_smiles": "O[Si:1](O)(O)[CH:2]([SiH3])[SiH3]", "etchant_smiles": "[OH2:3]", "numbered_atoms": "1 is the centre, 2 leaves it, and 3 or an atom like it attacks. Protons on N, O, S and halogens are free to move, so the names are of the starting forms.", "total_charge": 0, "method": {"search": "A learned potential (OrbMol-v2), with a correction for the solvent that we fitted to DFT, searched at random for the complexes, intermediates and saddles, with protons passing directly or by way of the other molecules. It kept only paths on which the named etchant breaks the named bond, though a water may bind the centre too, and which leave the cluster's other bonds whole. So an attack by another of the molecules, on another bond or on a capping group may be faster. Most of that search ran on a quicker network that we taught to copy the potential, which then refined the lowest. All structures are closed shells, so no path by way of radicals, or of the solid's own electrons and holes, was searched.", "structures_and_vibrations": "B3LYP-D4 in PySCF, in a C-PCM continuum of water with SMD's radii (but at least 2 Å for metals), then converged the lowest candidates, followed each saddle downhill to both its ends by relaxations in short steps, and gave the vibrations, by differences of its forces. Its basis is def2-SVP on H to F, and def2-TZVP on heavier atoms without the main groups' f functions, with diffuse functions on N, chalcogens and halogens. Every structure, vibration and energy here is from DFT or beyond. ", "energies": "Final energies are single points by PySCF, in the def2-TZVPD basis with density fitting, in SMD's continuum of water at 25 °C, with SMD18's radii for Br and I and at least 2 Å for each metal. Elements past Kr have def2's scalar-relativistic core potentials, and there is no other relativity, no spin–orbit coupling and no counterpoise correction. The second continuum is C-PCM, with 1.2 times the van der Waals radii (1.32 Å for H, and at least 2.4 Å for metals) and no surface tensions. The values in a vacuum are on the same structures. There most ions with two or more negative charges don't bind their last electrons, which only the basis holds in. CCSD(T) is a composite estimate of its basis limit in a vacuum, with ωB97M-V's solvation energy added: Hartree–Fock in quadruple zeta, MP2's correlation extrapolated from triple and quadruple zeta (both by PySCF), and Psi4's DLPNO-CCSD(T) less its local MP2 in triple zeta, with its normal cut-offs, but for a tight one on pairs and looser ones on triples. The bases are jun-cc-pV(n+d)Z for H, B to F and Al to Cl, cc-pwCVnZ for the d block, and aug-cc-pwCVnZ less its highest diffuse shell for the heavier p block, with core potentials from Cu on. The d block's outer cores and the heavier p block's d shells are correlated, and other cores are frozen. On 14 small reactions of ours, the local approximation was 0.014 eV (0.6% of their mean size) from canonical CCSD(T) on average, and at most 0.04 eV (3%), and bound every complex a little too weakly.", "charges_and_bond_orders": "Charges, Wiberg's bond orders (both in intrinsic atomic orbitals) and frontier levels are ωB97M-V's in SMD. Atoms are numbered by their lines in that point's own structure, and angles are in degrees.", "free_energies": "A free energy adds to each method's energy the zero-point and thermal terms of a rigid rotor and harmonic oscillator, with Grimme's free-rotor entropy for soft modes, at 1 mol/L. Each state is the lowest arrangement that was found for it, with no symmetry number or entropy of conformers, so values are for one bond. Changes of conformer and of hydrogen bonds, the moves of protons away from an intermediate's centre or within the reactants' and products' complexes, and a metal's uptake of water are all taken to be fast.", "barriers_and_rates": "The barrier is the largest rise in free energy along the path, from the separate reactants, their complex, or any intermediate that is reached before that rise's top. B3LYP-D4, with estimated thermal terms, judges which minima off the path are so reached. But where such a minimum seemed deep enough to raise the barrier, and its way in lay within about 30 kJ/mol of that top, ωB97M-V at 25 °C settles it for all methods. Every method's barrier is along the path that is lowest by ωB97M-V, which needn't be its own lowest. Rates are Eyring's, with no tunnelling or recrossing. The continuum is that of pure water at 25 °C at every temperature, which is a rough stand-in for a hot or concentrated bath, and its own entropy is counted in the energy. Bringing molecules together costs a gas's entropy here, so a barrier from the separate reactants probably grows too fast with temperature, by roughly 15 kJ/mol in 100 K, and these rates give no reliable activation energy."}, "known_errors": "These calculations missed their check against measurements, in every method. On 31 measured rates of molecules in water, ωB97M-V's barriers are 13 kJ/mol (17%) off on average, which is over a hundredfold in rate. It orders 49 of 53 clearly different pairs of molecules' rates rightly, but its differences are about as far off as the measured ones are large. Against 19 etch rates of Si, Ge and their compounds, each taken as one site's barrier, it's 27 kJ/mol (30%) off, and orders only 16 of 21 clear pairs rightly, so it doesn't predict selectivities. Its 22 activation energies are 30 kJ/mol (51%) too low on average. No molecule tested an oxidation, fluoride's attack on Si, or any bond of Si or Ge but Si–O, and nothing tested HfO₂, ZrO₂, a low-k film or any III–V compound but AlN. In our own tests, three new searches in place of the one, with an earlier and less thorough way of following them up, moved 102 barriers by 4 kJ/mol (6%) on average, 13 of them by over 10, and by at most 26. Converging and vibrating the structures again in a triple-zeta basis on every atom moved 21 smaller cases' barriers by 1.2 kJ/mol (1.4%) on average, and by at most 4. The forces leave out the grid's response. Adding it, on a finer grid, moved 34 structures' free energies by 0.3 kJ/mol on average (0.4% of a typical barrier), and by at most 3.", "separate_reactants": {"about": "The zero of every level is the cluster alone at 1 mol/L, and the etchant together with its waters at 13.8 mol/L, which is pure water's 55.3 shared among such clusters, each in the continuum.", "cluster": {"centre": "Si2", "centre's_charge": 1.85, "centre's_neighbours": [{"atoms": "Si2–C5", "group": "CH(Si)(Si), which leaves", "length_ang": 1.846, "bond_order": 0.76, "charge": -1.31}, {"atoms": "Si2–O1", "group": "OH", "length_ang": 1.649, "bond_order": 0.75, "charge": -0.91, "hydrogen_bonds_accepted": 0, "angle_from_the_leaving_atom": 114}, {"atoms": "Si2–O3", "group": "OH", "length_ang": 1.648, "bond_order": 0.74, "charge": -0.91, "hydrogen_bonds_accepted": 0, "angle_from_the_leaving_atom": 106}, {"atoms": "Si2–O4", "group": "OH", "length_ang": 1.643, "bond_order": 0.76, "charge": -0.91, "hydrogen_bonds_accepted": 0, "angle_from_the_leaving_atom": 108}], "highest_filled_eV": -10.795, "lowest_empty_eV": 0.72}, "etchant_with_its_waters": {"molecules": "4 H₂O", "highest_filled_eV": -11.552}}, "mechanism": "associative: the centre takes a new group, and the bond breaks afterwards", "lowest_path_found": [{"point": "the reactants' complex", "molecules": "Si₃CH₁₀O₃ + 4 H₂O", "free_energy_at_25_C_kJ_per_mol": {"ωB97M-V": 10.3, "PBE0-D3(BJ)": 7.4, "r²SCAN-D4": 5.9, "LC-ωPBE-D3(BJ)": 14.0, "ωB97M-V in C-PCM": 9.3}, "energy_without_thermal_terms_by_ωB97M-V_kJ_per_mol": -44.1, "centre": "Si2", "centre's_charge": 1.81, "centre's_neighbours": [{"atoms": "Si2–C5", "group": "CH(Si)(Si), which leaves", "length_ang": 1.851, "bond_order": 0.77, "charge": -1.3}, {"atoms": "Si2–O1", "group": "OH", "length_ang": 1.646, "bond_order": 0.75, "charge": -0.94, "hydrogen_bonds_accepted": 0, "angle_from_the_leaving_atom": 107}, {"atoms": "Si2–O3", "group": "OH", "length_ang": 1.648, "bond_order": 0.76, "charge": -0.93, "hydrogen_bonds_accepted": 0, "angle_from_the_leaving_atom": 109}, {"atoms": "Si2–O4", "group": "OH", "length_ang": 1.646, "bond_order": 0.76, "charge": -0.93, "hydrogen_bonds_accepted": 0, "angle_from_the_leaving_atom": 109}]}, {"point": "saddle 1", "what": "Between the two ends of its descents, Si2–O8 forms, H26 moves from O11 to O10 and H29 moves from O8 to O11.", "unstable_mode_per_cm": "698i", "that_mode_mostly_changes": ["O10–H26", "O11–H26"], "free_energy_at_25_C_kJ_per_mol": {"ωB97M-V": 99.0, "PBE0-D3(BJ)": 92.5, "r²SCAN-D4": 83.7, "LC-ωPBE-D3(BJ)": 95.2, "ωB97M-V in C-PCM": 107.2}, "energy_without_thermal_terms_by_ωB97M-V_kJ_per_mol": 48.3, "note": "By ωB97M-V, with the thermal terms, it lies under a neighbouring minimum, and so is no barrier from that side.", "centre": "Si2", "centre's_charge": 1.78, "centre's_neighbours": [{"atoms": "Si2–C5", "group": "CH(Si)(Si), which leaves", "length_ang": 1.898, "bond_order": 0.68, "charge": -1.29}, {"atoms": "Si2–O1", "group": "OH", "length_ang": 1.714, "bond_order": 0.65, "charge": -0.86, "hydrogen_bonds_accepted": 1, "angle_from_the_leaving_atom": 119}, {"atoms": "Si2–O3", "group": "OH", "length_ang": 1.765, "bond_order": 0.56, "charge": -0.95, "hydrogen_bonds_accepted": 0, "angle_from_the_leaving_atom": 95}, {"atoms": "Si2–O4", "group": "OH", "length_ang": 1.698, "bond_order": 0.69, "charge": -0.92, "hydrogen_bonds_accepted": 0, "angle_from_the_leaving_atom": 119}, {"atoms": "Si2–O8", "group": "OH", "length_ang": 1.841, "bond_order": 0.49, "charge": -0.86, "hydrogen_bonds_accepted": 1, "angle_from_the_leaving_atom": 90}], "other_changing_bonds": [{"atoms": "O8–H29", "length_ang": 1.448, "bond_order": 0.24}, {"atoms": "O10–H26", "length_ang": 1.222, "bond_order": 0.41}, {"atoms": "O11–H26", "length_ang": 1.197, "bond_order": 0.43}, {"atoms": "O11–H29", "length_ang": 1.059, "bond_order": 0.6}], "other_imaginary_modes_counted_as_real_per_cm": ["25i"]}, {"point": "intermediate 1", "what": "an adduct", "molecules": "Si₃CH₁₁O₄⁻ + H₃O⁺ + 2 H₂O", "free_energy_at_25_C_kJ_per_mol": {"ωB97M-V": 107.3, "PBE0-D3(BJ)": 103.7, "r²SCAN-D4": 94.3, "LC-ωPBE-D3(BJ)": 107.8, "ωB97M-V in C-PCM": 116.9}, "energy_without_thermal_terms_by_ωB97M-V_kJ_per_mol": 38.8, "centre": "Si2", "centre's_charge": 1.77, "centre's_neighbours": [{"atoms": "Si2–C5", "group": "CH(Si)(Si), which leaves", "length_ang": 1.899, "bond_order": 0.7, "charge": -1.29}, {"atoms": "Si2–O1", "group": "OH", "length_ang": 1.728, "bond_order": 0.61, "charge": -0.83, "hydrogen_bonds_accepted": 1, "angle_from_the_leaving_atom": 119}, {"atoms": "Si2–O3", "group": "OH", "length_ang": 1.761, "bond_order": 0.57, "charge": -0.95, "hydrogen_bonds_accepted": 0, "angle_from_the_leaving_atom": 91}, {"atoms": "Si2–O4", "group": "OH", "length_ang": 1.695, "bond_order": 0.71, "charge": -0.91, "hydrogen_bonds_accepted": 0, "angle_from_the_leaving_atom": 122}, {"atoms": "Si2–O10", "group": "OH", "length_ang": 1.834, "bond_order": 0.49, "charge": -0.85, "hydrogen_bonds_accepted": 2, "angle_from_the_leaving_atom": 93}]}, {"point": "saddle 2", "what": "Between the two ends of its descents, Si2–C5 breaks, H26 moves from O10 to C5, H27 moves from O8 to O11 and H28 moves from O11 to O10.", "unstable_mode_per_cm": "138i", "that_mode_mostly_changes": ["Si2–C5"], "free_energy_at_25_C_kJ_per_mol": {"ωB97M-V": 152.9, "PBE0-D3(BJ)": 145.5, "r²SCAN-D4": 138.5, "LC-ωPBE-D3(BJ)": 161.8, "ωB97M-V in C-PCM": 166.2}, "energy_without_thermal_terms_by_ωB97M-V_kJ_per_mol": 104.1, "centre": "Si2", "centre's_charge": 1.9, "centre's_neighbours": [{"atoms": "Si2–C5", "group": "CH(Si)(Si), which leaves", "length_ang": 2.845, "bond_order": 0.16, "charge": -1.39}, {"atoms": "Si2–O1", "group": "OH", "length_ang": 1.658, "bond_order": 0.71, "charge": -0.93, "hydrogen_bonds_accepted": 0, "angle_from_the_leaving_atom": 178}, {"atoms": "Si2–O3", "group": "OH", "length_ang": 1.637, "bond_order": 0.77, "charge": -0.89, "hydrogen_bonds_accepted": 0, "angle_from_the_leaving_atom": 82}, {"atoms": "Si2–O4", "group": "OH", "length_ang": 1.671, "bond_order": 0.68, "charge": -0.86, "hydrogen_bonds_accepted": 1, "angle_from_the_leaving_atom": 77}, {"atoms": "Si2–O10", "group": "OH", "length_ang": 1.661, "bond_order": 0.7, "charge": -0.88, "hydrogen_bonds_accepted": 1, "angle_from_the_leaving_atom": 80}], "other_changing_bonds": [{"atoms": "O8–H27", "length_ang": 1.035, "bond_order": 0.64}, {"atoms": "O11–H27", "length_ang": 1.525, "bond_order": 0.2}]}, {"point": "the products' complex", "molecules": "SiH₄O₄ + Si₂CH₈ + 3 H₂O", "free_energy_at_25_C_kJ_per_mol": {"ωB97M-V": -65.5, "PBE0-D3(BJ)": -61.9, "r²SCAN-D4": -72.4, "LC-ωPBE-D3(BJ)": -59.4, "ωB97M-V in C-PCM": -59.9}, "energy_without_thermal_terms_by_ωB97M-V_kJ_per_mol": -114.9, "centre": "Si2", "centre's_charge": 1.95, "centre's_neighbours": [{"atoms": "Si2–C5", "group": "CH₂(Si)(Si), which leaves", "length_ang": 4.389, "bond_order": 0, "charge": -1.08}, {"atoms": "Si2–O1", "group": "OH", "length_ang": 1.629, "bond_order": 0.76, "charge": -0.94, "hydrogen_bonds_accepted": 0}, {"atoms": "Si2–O3", "group": "OH", "length_ang": 1.635, "bond_order": 0.75, "charge": -0.92, "hydrogen_bonds_accepted": 0}, {"atoms": "Si2–O4", "group": "OH", "length_ang": 1.629, "bond_order": 0.77, "charge": -0.94, "hydrogen_bonds_accepted": 0}, {"atoms": "Si2–O9", "group": "OH", "length_ang": 1.65, "bond_order": 0.7, "charge": -0.89, "hydrogen_bonds_accepted": 1}]}], "barrier": {"at_25_C_kJ_per_mol": {"ωB97M-V": 152.9, "PBE0-D3(BJ)": 145.5, "r²SCAN-D4": 138.5, "LC-ωPBE-D3(BJ)": 161.8, "ωB97M-V in C-PCM": 166.2}, "range_over_the_methods_kJ_per_mol": 27.7, "that_range_as_percent_of_ωB97M-V's_barrier": 18, "by_ωB97M-V_it_runs": "from the separate reactants to saddle 2", "its_parts_by_ωB97M-V_kJ_per_mol": {"energy_in_a_vacuum": 146.5, "the_continuum": -42.4, "zero_point_energy": 3.9, "thermal_enthalpy": -1.7, "minus_T_times_entropy": 46.6}, "the_same_rise_by_the_structures'_B3LYP-D4_kJ_per_mol": 165.5}, "rates": [{"celsius": 25, "barrier_by_ωB97M-V_kJ_per_mol": 152.9, "log10_of_the_rate_per_second_in_pure_water": {"ωB97M-V": -14.0, "PBE0-D3(BJ)": -12.7, "r²SCAN-D4": -11.5, "LC-ωPBE-D3(BJ)": -15.6, "ωB97M-V in C-PCM": -16.3}}, {"celsius": 80, "barrier_by_ωB97M-V_kJ_per_mol": 162.4, "log10_of_the_rate_per_second_in_pure_water": {"ωB97M-V": -11.1, "PBE0-D3(BJ)": -10.0, "r²SCAN-D4": -9.0, "LC-ωPBE-D3(BJ)": -12.5, "ωB97M-V in C-PCM": -13.1}}, {"celsius": 160, "barrier_by_ωB97M-V_kJ_per_mol": 176.3, "log10_of_the_rate_per_second_in_pure_water": {"ωB97M-V": -8.3, "PBE0-D3(BJ)": -7.4, "r²SCAN-D4": -6.6, "LC-ωPBE-D3(BJ)": -9.4, "ωB97M-V in C-PCM": -9.9}}], "another_path": {"mechanism": "direct: no adduct of the new group was found to lie on the path", "points": ["the reactants' complex", {"point": "saddle 3", "what": "Between the two ends of its descents, Si2–O9 forms, Si2–C5 breaks, H13 moves from O3 to C5 and H24 moves from O9 to O8.", "unstable_mode_per_cm": "137i", "that_mode_mostly_changes": ["Si2–C5", "C5–H13"], "free_energy_at_25_C_kJ_per_mol": {"ωB97M-V": 154.4, "PBE0-D3(BJ)": 146.3, "r²SCAN-D4": 137.3, "LC-ωPBE-D3(BJ)": 165.1, "ωB97M-V in C-PCM": 161.9}, "energy_without_thermal_terms_by_ωB97M-V_kJ_per_mol": 99.1, "centre": "Si2", "centre's_charge": 1.91, "centre's_neighbours": [{"atoms": "Si2–C5", "group": "CH(Si)(Si), which leaves", "length_ang": 2.909, "bond_order": 0.13, "charge": -1.39}, {"atoms": "Si2–O1", "group": "OH", "length_ang": 1.635, "bond_order": 0.77, "charge": -0.89, "hydrogen_bonds_accepted": 0, "angle_from_the_leaving_atom": 83}, {"atoms": "Si2–O3", "group": "OH", "length_ang": 1.655, "bond_order": 0.71, "charge": -0.88, "hydrogen_bonds_accepted": 1, "angle_from_the_leaving_atom": 77}, {"atoms": "Si2–O4", "group": "OH", "length_ang": 1.65, "bond_order": 0.72, "charge": -0.87, "hydrogen_bonds_accepted": 1, "angle_from_the_leaving_atom": 78}, {"atoms": "Si2–O9", "group": "OH", "length_ang": 1.673, "bond_order": 0.67, "charge": -0.87, "hydrogen_bonds_accepted": 1, "angle_from_the_leaving_atom": 174}], "other_changing_bonds": [{"atoms": "C5–H13", "length_ang": 2.316, "bond_order": 0.03}]}, "the products' complex"], "barrier_at_25_C_kJ_per_mol": {"ωB97M-V": 154.4, "PBE0-D3(BJ)": 146.3, "r²SCAN-D4": 137.3, "LC-ωPBE-D3(BJ)": 165.1, "ωB97M-V in C-PCM": 161.9}}, "net_reaction": {"about": "That bond's reaction with the neutral reagent, between separate molecules in the continuum with no explicit water, each at 1 mol/L but for water, which is pure. Against eight measured equilibria, ωB97M-V's net reactions are 28 kJ/mol (109%) too favourable for the four in which HF replaces a borate's OH, and 6 (47%) off on average for the rest.", "smiles": "O + O[Si](O)(O)C([SiH3])[SiH3] >> O[Si](O)(O)O + [SiH3]C[SiH3]", "free_energy_at_25_C_kJ_per_mol": {"ωB97M-V": -91.8, "PBE0-D3(BJ)": -86.5, "r²SCAN-D4": -96.9, "LC-ωPBE-D3(BJ)": -83.7, "CCSD(T)": -92.4, "ωB97M-V in C-PCM": -95.3}, "energy_without_thermal_terms_by_ωB97M-V_kJ_per_mol": -75.1}, "other_saddles_or_held_points": {"about": "These are the structures' own B3LYP-D4 energies, with no thermal terms, above the reactants' complex. None is on the paths above.", "list": [{"between": ["the reactants' complex", "an adduct"], "is_a_saddle": true, "energy_kJ_per_mol": 65.8, "changing_bonds_ang": ["Si–O 2.32"]}, {"between": ["the products' complex", "an intermediate with the bond broken and a new group on the centre"], "is_a_saddle": true, "energy_kJ_per_mol": 145.5, "changing_bonds_ang": ["O–H 1.06", "O–H 1.48", "C–H 1.59", "O–H 1.04", "O–H 1.44", "O–H 1.12"]}, {"between": ["the products' complex", "a side reaction's product"], "is_a_saddle": true, "energy_kJ_per_mol": 159.6, "changing_bonds_ang": ["Si–C 2.92", "C–H 2.27", "O–H 1.03", "O–H 1.53"]}, {"between": ["the products' complex", "an intermediate with the bond broken and nothing in its place"], "is_a_saddle": false, "energy_kJ_per_mol": 180.8, "changing_bonds_ang": ["Si–O 3.77"]}]}, "starts_in_the_search": 8095, "series": ["Si(OH)₃ bound to a bridging C, in which what changes is the group that leaves", "Si(OH)₃–CH(SiH₃)₂ with each etchant"], "structures_ang": {"the separate cluster": ["O 0.636 2.360 -0.881", "Si 0.464 0.722 -0.964", "O -0.865 0.333 -1.856", "O 1.863 0.175 -1.629", "C 0.238 -0.099 0.674", "Si 0.617 -1.944 0.668", "Si -1.447 0.244 1.442", "H -0.134 2.895 -0.636", "H -0.978 0.715 -2.740", "H 2.219 0.607 -2.421", "H 0.982 0.362 1.352", "H 0.137 -2.565 1.931", "H -0.074 -2.614 -0.463", "H 2.075 -2.188 0.551", "H -1.876 1.645 1.194", "H -1.386 0.020 2.908", "H -2.472 -0.667 0.872"], "the reactants' complex": ["O -1.295 -0.372 -0.058", "Si 0.304 -0.695 -0.274", "O 0.887 0.132 -1.576", "O 1.170 -0.304 1.070", "C 0.463 -2.514 -0.576", "Si 0.072 -3.025 -2.344", "Si -0.499 -3.560 0.657", "O 0.472 2.811 -1.126", "O -1.816 2.292 0.268", "O 1.714 2.378 1.275", "O -0.635 2.779 2.660", "H -1.568 0.572 0.061", "H 0.791 1.114 -1.557", "H 1.435 0.640 1.191", "H 1.528 -2.765 -0.415", "H -1.220 -2.442 -2.786", "H -0.043 -4.505 -2.437", "H 1.138 -2.586 -3.278", "H 0.026 -4.950 0.656", "H -0.394 -3.023 2.038", "H -1.937 -3.613 0.286", "H 2.600 2.735 1.437", "H 0.500 3.546 -1.756", "H -0.442 2.790 -0.751", "H -2.704 2.670 0.185", "H 1.440 2.692 0.381", "H 0.274 2.661 2.298", "H -1.505 2.501 1.189", "H -0.756 2.042 3.279"], "saddle 1": ["O 0.679 1.540 -0.009", "Si 0.289 0.434 -1.260", "O -0.772 1.671 -1.940", "O 1.160 0.374 -2.716", "C -1.095 -0.831 -0.964", "Si -1.425 -1.832 -2.505", "Si -2.655 -0.041 -0.309", "O 1.502 -0.724 -0.499", "O 2.410 1.747 4.039", "O 0.478 0.710 2.494", "O 1.080 -1.527 1.831", "H 0.231 2.390 -0.137", "H -1.068 1.481 -2.839", "H 1.849 -0.305 -2.723", "H -0.777 -1.576 -0.215", "H -2.576 -2.759 -2.313", "H -0.249 -2.660 -2.879", "H -1.758 -0.957 -3.660", "H -3.459 -1.058 0.429", "H -3.531 0.482 -1.391", "H -2.388 1.065 0.646", "H 0.313 -2.123 1.847", "H 2.401 -0.364 -0.461", "H 2.313 2.702 4.183", "H 3.290 1.648 3.641", "H 0.756 -0.456 2.257", "H 0.550 1.123 1.580", "H 1.198 1.114 3.054", "H 1.257 -1.270 0.819"], "intermediate 1": ["O 0.854 0.015 -1.341", "Si 0.208 -0.941 -0.055", "O -0.259 -2.200 -1.194", "O 1.223 -2.034 0.750", "C -1.603 -0.683 0.454", "Si -2.517 -2.293 0.726", "Si -2.516 0.405 -0.760", "O 2.262 2.075 -1.206", "O 3.392 1.074 0.888", "O 0.795 0.419 1.026", "O 0.484 3.015 0.408", "H 0.745 -0.409 -2.204", "H 0.456 -2.813 -1.416", "H 1.762 -1.625 1.441", "H -1.648 -0.127 1.406", "H -1.665 -3.352 1.326", "H -3.645 -2.064 1.676", "H -3.125 -2.832 -0.519", "H -3.958 0.517 -0.398", "H -1.965 1.786 -0.780", "H -2.452 -0.131 -2.143", "H 2.905 1.764 -0.478", "H 1.601 2.653 -0.690", "H 1.686 1.205 -1.357", "H 2.470 0.729 1.059", "H 0.495 0.307 1.939", "H -0.380 3.190 0.004", "H 3.944 0.291 0.739", "H 0.452 2.059 0.699"], "saddle 2": ["O -0.091 -1.897 2.727", "Si 0.344 -1.528 1.170", "O 1.338 -2.799 0.896", "O 1.058 -0.032 1.382", "C 1.126 -0.832 -1.475", "Si 0.941 -2.301 -2.528", "Si 0.315 0.694 -2.041", "O -0.587 1.862 2.211", "O -0.207 3.936 0.749", "O -1.139 -1.475 0.425", "O -2.686 0.625 1.448", "H -0.733 -1.320 3.162", "H 1.701 -2.872 0.000", "H 1.431 0.297 0.546", "H 2.199 -0.651 -1.270", "H 1.563 -3.512 -1.893", "H -0.499 -2.645 -2.742", "H 1.534 -2.290 -3.910", "H 0.687 1.268 -3.381", "H -1.170 0.515 -2.119", "H 0.539 1.835 -1.097", "H 0.113 1.183 1.950", "H -0.424 2.702 1.643", "H 0.479 4.531 1.095", "H 0.142 3.614 -0.100", "H -1.050 -1.269 -0.521", "H -1.486 1.443 1.914", "H -2.270 -0.163 1.024", "H -3.166 1.077 0.736"], "the products' complex": ["O -1.073 1.506 -2.526", "Si 0.446 1.789 -2.010", "O 1.096 3.040 -2.838", "O 1.411 0.487 -2.168", "C 0.917 -1.083 1.275", "Si 1.706 0.162 2.425", "Si -0.332 -2.255 2.028", "O 0.059 -1.840 -2.043", "O 0.315 2.288 -0.443", "O -2.159 -0.526 -1.051", "O -1.896 1.272 0.962", "H -1.567 0.765 -2.094", "H -1.080 1.677 0.596", "H 1.716 -1.677 0.798", "H 0.410 -0.526 0.471", "H 0.665 0.952 3.136", "H 2.563 1.114 1.668", "H 2.549 -0.511 3.448", "H -1.472 -1.501 2.611", "H 0.284 -3.063 3.114", "H -0.868 -3.191 1.006", "H 0.439 -2.484 -1.426", "H 0.984 -0.411 -2.108", "H 1.124 2.474 0.057", "H 1.413 2.887 -3.740", "H -3.075 -0.816 -1.176", "H -0.765 -1.519 -1.609", "H -2.147 0.010 -0.216", "H -1.660 0.980 1.856"], "saddle 3": ["O 0.750 0.334 2.545", "Si 0.731 0.458 0.915", "O -0.640 1.099 0.245", "O 1.467 -0.735 0.045", "C -1.175 -1.730 1.122", "Si -1.871 -2.239 -0.477", "Si -2.308 -1.383 2.491", "O 2.128 2.262 -1.900", "O 1.857 1.664 0.639", "O -0.402 2.377 -2.203", "O 2.614 -0.183 -2.423", "H 0.032 -0.171 2.965", "H -1.349 0.430 0.305", "H 0.936 -1.547 0.012", "H -0.379 -2.423 1.454", "H -2.846 -1.222 -0.985", "H -2.617 -3.543 -0.572", "H -0.818 -2.363 -1.536", "H -3.062 -2.513 3.137", "H -1.584 -0.759 3.655", "H -3.365 -0.399 2.101", "H 2.387 1.317 -2.230", "H 1.128 2.386 -2.131", "H 2.122 2.155 -0.894", "H 1.847 2.429 1.233", "H -0.790 3.266 -2.178", "H -0.624 1.963 -1.334", "H 2.277 -0.509 -1.555", "H 3.555 -0.421 -2.446"]}, "run_times": ["search by a learned potential (OrbMol-v2) plus a model of solvation (29 atoms): 649 s on 32 vCPUs (AMD EPYC).", "convergence of saddles, with the descents to their ends, by B3LYP-D4 in C-PCM water, in PySCF, 12 runs (29 atoms): 218 to 1,621 s each on 8 vCPUs (AMD EPYC, Intel Xeon).", "relaxation of the lowest candidates by B3LYP-D4 in C-PCM water, in PySCF, 4 runs (17 to 29 atoms): 155 to 554 s each on 8 vCPUs (AMD EPYC).", "vibrations by B3LYP-D4 in C-PCM water, in PySCF, 6 runs (29 atoms): 487 to 747 s each on 32 vCPUs (AMD EPYC).", "def2-TZVPD single points in PySCF, in four functionals in SMD water, and in ωB97M-V also in C-PCM and a vacuum, 12 runs (3 to 29 atoms): 18 to 1,448 s each on 4 vCPUs (AMD EPYC, Intel Xeon).", "search by a learned potential (OrbMol-v2) plus a model of solvation, 3 runs (11 to 17 atoms): 22 to 287 s each on 16 vCPUs (AMD EPYC).", "vibrations by B3LYP-D4 in C-PCM water, in PySCF (17 atoms): 204 s on 16 vCPUs (AMD EPYC).", "relaxation of the lowest candidates by B3LYP-D4 in C-PCM water, in PySCF, 4 runs (3 to 12 atoms): 17 to 133 s each on 4 vCPUs (AMD EPYC).", "vibrations by B3LYP-D4 in C-PCM water, in PySCF, 4 runs (3 to 12 atoms): 7 to 235 s each on 4 vCPUs (AMD EPYC, Intel Xeon).", "search by a learned potential (OrbMol-v2) plus a model of solvation, 2 runs (3 to 9 atoms): 10 to 208 s each on 4 vCPUs (AMD EPYC)."]}